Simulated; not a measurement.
{"formula": "TlBS3", "space_group": "P2_1/c", "property": "dielectric response", "method": {"name": "r²SCAN perturbation theory, at 0 K", "program": "dft", "known_error": "In our tests against measurements, in r²SCAN, electronic permittivities of main-group and closed-shell compounds were typically 4% too high (65 crystals), and static ones under 20 were 4% off (85, mostly measured at room temperature)."}, "notes": ["The indices and the reflectance, at normal incidence, hold well below the gap and above the vibrations, and the polarisability is by Clausius and Mossotti's relation. A single permittivity is a mean over directions, and the single index and the reflectance follow from the mean electronic permittivity. The principal indices are listed lowest first, and the birefringence is their spread.", "Tensors have x along a and y in the plane of a and b, and a Born tensor is that of the atom at its site's listed position, with a row for each direction of the field. An element's sites are numbered in the structure's order.", "The listed frequencies are harmonic, at Γ and transverse, with each degenerate set given once. Stability away from Γ wasn't calculated.", "The values leave out spin–orbit coupling.", "The remaining notes are on the crystal's structure and ground state.", "The gap in r²SCAN is typically 20 to 30% too narrow, by our tests.", "With spin–orbit coupling a gap in r²SCAN is usually too narrow, so it needn't be nearer the real one than the gap without."], "values": {"static_permittivity": 19.6, "electronic_permittivity": 5.85, "ionic_permittivity": 13.8, "refractive_index": 2.42, "principal_refractive_indices": [2.359, 2.364, 2.529], "birefringence": 0.17, "reflectance_below_the_gap": 0.172, "electronic_polarisability_Å3_per_formula_unit": 16.3, "static_permittivity_tensor": [[20.3, 0, 3.5], [0, 23.9, 0], [3.5, 0, 14.6]], "electronic_permittivity_tensor": [[5.58, 0, -0.11], [0, 5.59, 0], [-0.11, 0, 6.38]], "born_charges_e": [{"site": "Tl", "mean": 2.09, "tensor": [[2.25, -0.24, 0.27], [-0.19, 2.25, 0.15], [0.28, 0.14, 1.78]]}, {"site": "B", "mean": 1.34, "tensor": [[1.46, -0.16, -0.29], [0.02, 0.75, -0.15], [-0.6, -0.2, 1.81]]}, {"site": "S1", "mean": -1.65, "tensor": [[-1.39, 0.17, 0.18], [0.28, -1.38, 0], [0.29, 0.05, -2.19]]}, {"site": "S2", "mean": -0.89, "tensor": [[-1.24, 0.04, 0.18], [-0.05, -0.81, 0.12], [0.05, 0.38, -0.61]]}, {"site": "S3", "mean": -0.89, "tensor": [[-1.08, -0.08, -0.33], [0.13, -0.81, 0.44], [-0.02, 0.18, -0.79]]}], "infrared_active_frequencies_cm-1": [23, 28, 42, 44, 51, 57, 72, 132, 142, 188, 224, 233, 246, 253, 267, 329, 342, 386, 402, 487, 501, 600, 621, 635, 674, 736, 744], "permittivity_that_each_adds": [1.49, 0.3, 3.53, 3.05, 2.45, 1.78, 0.71, 0.04, 0.0, 0.01, 0.02, 0.04, 0.01, 0.03, 0.01, 0.0, 0.0, 0.0, 0.0, 0.0, 0.0, 0.0, 0.08, 0.12, 0.03, 0.07, 0.0], "other_optical_frequencies_cm-1": [25, 25, 28, 33, 35, 38, 53, 62, 66, 100, 134, 141, 178, 226, 237, 247, 261, 268, 329, 343, 389, 402, 487, 500, 601, 621, 635, 679, 735, 746], "highest_polar_longitudinal_frequency_cm-1": 749}, "structure": {"cell": {"a": 6.954, "b": 11.937, "c": 5.796, "beta": 113.43}, "sites": [["Tl", "4e", 0.2485, 0.087, 0.2737], ["B", "4e", 0.1997, 0.7298, 0.1416], ["S", "4e", 0.0347, 0.6967, 0.7973], ["S", "4e", 0.31, 0.5962, 0.3299], ["S", "4e", 0.4441, 0.6816, 0.6694]], "relaxed_in": "r²SCAN", "starting_structure": "a measured one from the Crystallography Open Database"}, "ground_state": {"method": "r²SCAN", "program": "dft", "energy_above_hull_meV_per_atom": 8, "magnetic_order": "none"}, "notes_on_the_results": {"notes": ["Of the 13.8 that the ions add to the mean permittivity, 3.53 comes from the vibration at 42 cm⁻¹ (kinetic energy 52% S and 45% Tl), 3.05 from that at 44 cm⁻¹ (65% Tl and 32% S) and 2.45 from that at 51 cm⁻¹ (55% S and 39% Tl). The lowest vibration that adds 0.1 or more is at 23 cm⁻¹ (92% Tl), and adds 1.49. The polar vibrations' mean frequency, weighted by what each adds and taken over inverse squares, is 40 cm⁻¹.", "The lowest optical vibration's kinetic energy is 92% Tl, and the highest one's 94% B.", "The structure's symmetry forbids piezoelectricity."]}, "run_times": {"this_property": ["r²SCAN DFPT Γ-point phonons, permittivity and Born charges with their ground state (20 atoms, 40 k-points, further k-points of its own for the field's response): 78 s on 16 vCPUs (AMD EPYC).", "r²SCAN DFPT Γ-point phonons with their ground state (20 atoms, 132 k-points): 86 s on 16 vCPUs (AMD EPYC).", "Together these used 44 vCPU-minutes."]}}